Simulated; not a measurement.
{"formula": "Gd2W2O9", "space_group": "P-1", "property": "magnetic ground state among collinear orders", "method": {"name": "r²SCAN", "program": "dft", "known_error": "On compounds whose moments are Gd's in our tests, it told rightly whether a magnet has a net moment or is an antiferromagnet in 74 of 88, and gave a net moment to 14 of the 68 antiferromagnets. Its competing phases and elements may have used one too. Put on one zero, their energies agreed within 0.13 meV per atom in nine of ten, but about one magnetic run in fifty ended in another state."}, "notes": ["The moments are spins alone, and a site's is that within a sphere whose radius is about 0.4 of its atom's shortest bond.", "A label such as Gd1 counts that element's sites, in the structure's order.", "The values with spin–orbit coupling rest on a further run, with no atom moved and the spins started along c. All the others leave it out.", "In a wide-gap oxide of Ti, V, Nb, Ta, Mo or W, the gap in r²SCAN is typically 0 to 15% below the measured edge of absorption, by our tests."], "caution": "Some of these results are doubtful; see the notes after them.", "structure": {"cell": {"a": 6.753, "b": 7.064, "c": 7.338, "alpha": 71, "beta": 84.47, "gamma": 82.85}, "sites": [["Gd", "2i", 0.1161, 0.283, 0.3842], ["Gd", "2i", 0.3503, 0.7382, 0.8437], ["W", "2i", 0.2262, 0.2657, 0.945], ["W", "2i", 0.3421, 0.7939, 0.3635], ["O", "2i", 0.0017, 0.7591, 0.9049], ["O", "2i", 0.1399, 0.6444, 0.3722], ["O", "2i", 0.1706, 0.4888, 0.7476], ["O", "2i", 0.184, 0.9085, 0.5404], ["O", "2i", 0.2339, 0.0611, 0.8499], ["O", "2i", 0.3157, 0.4285, 0.0892], ["O", "2i", 0.3519, 0.0662, 0.2165], ["O", "2i", 0.4633, 0.3007, 0.4689], ["O", "2i", 0.4694, 0.738, 0.1432]], "relaxed_in": "r²SCAN", "starting_structure": "a calculated one from the Materials Project"}, "values": {"magnetic_order": "antiferromagnetic", "kind_of_order_is_decided_in_this_method": false, "net_moment_μB_per_formula_unit": 0.0, "site_moments_μB": {"Gd1": [6.91, -6.91], "Gd2": [6.88, -6.88]}, "with_spin_orbit": {"sizes_of_spin_moments_μB": {"Gd": 6.86}}, "without_it_on_the_same_k_points": {"sizes_of_spin_moments_μB": {"Gd": 6.89}}, "list_of_orders": [{"order": "spins opposed in all of the Gd1–Gd2 pairs at 3.75 Å, all of the Gd2–Gd2 pairs at 3.85 Å, none of the Gd1–Gd1 pairs at 4.05 Å, none at 4.24 Å and none of the Gd1–Gd2 pairs at 4.51 Å", "energy_meV_per_magnetic_atom": -0.3}, {"order": "the ground state's order (spins opposed in all of the Gd1–Gd2 pairs at 3.75 Å, all of the Gd2–Gd2 pairs at 3.85 Å, all of the Gd1–Gd1 pairs at 4.05 Å, all at 4.24 Å and none of the Gd1–Gd2 pairs at 4.51 Å)", "energy_meV_per_magnetic_atom": -0.3}, {"order": "spins opposed in all of the Gd1–Gd2 pairs at 3.75 Å, all of the Gd2–Gd2 pairs at 3.85 Å, all of the Gd1–Gd1 pairs at 4.05 Å, none at 4.24 Å and none of the Gd1–Gd2 pairs at 4.51 Å", "energy_meV_per_magnetic_atom": -0.3}, {"order": "spins opposed in all of the Gd1–Gd2 pairs at 3.75 Å, none of the Gd2–Gd2 pairs at 3.85 Å, all of the Gd1–Gd1 pairs at 4.05 Å, none at 4.24 Å and all of the Gd1–Gd2 pairs at 4.51 Å", "energy_meV_per_magnetic_atom": -0.3}, {"order": "parallel spins", "energy_meV_per_magnetic_atom": 0}]}, "ground_state": {"method": "r²SCAN", "program": "dft", "energy_above_hull_meV_per_atom": 22}, "notes_on_the_results": {"notes": ["By their coarse meshes of k-points, the list's energies can be several meV off.", "The lowest orders that were compared lie within 1 meV per magnetic atom of each other, so in this method the crystal would order only below about 10 K, if at all, unless other pairs of spins couple more strongly.", "The crystal lies 22 meV per atom above another structure of this formula, one from the Materials Project in space group P2_1/c.", "The magnetic order is undecided, since the lowest states are too close to rank with confidence. One of them has a net moment of 7.0 μB per formula unit, and the values are for another. Spins are opposed in all of the Gd1–Gd2 pairs at 3.75 Å and in all at 3.83 Å. The spins form alternating (001) layers, 1.6 to 2.2 Å apart. The pairs that O bridges at over 140° are Gd–O–Gd at 4.51 Å (141°), all parallel.", "This is the lowest state found from 34 collinear starts. The list's distances and energies, per Gd, are from rougher runs with fewer k-points, on the structure relaxed from parallel spins. With the full k-points, and relaxed only where that promised a gain, this state lies 0.3 meV per Gd below parallel spins. Relaxing this order promised next to no gain, so its structure is the one to which the parallel start relaxed. The list leaves out further states, from −0.2 up."]}}